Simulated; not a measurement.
{"formula": "Zr4NbNi5Sn5", "space_group": "R3m", "property": "optical response and colour of a metal", "method": {"name": "r²SCAN", "program": "dft", "known_error": "In our tests on 21 metals, its reflectance near 633 nm missed the measured one by 4 percentage points in the median, but by 19 to 28 in copper, TiN and AuAl₂, and in an earlier test by 38 in VN."}, "notes": ["The spectrum is that of independent particles, without local fields or spin–orbit coupling. The free electrons' damping isn't calculated, but taken as 0.1 eV. The transitions between bands are smeared by 0.1 eV, and their lifetimes, which would smooth peaks and dips, are left out.", "A reflectance is a flat surface's at normal incidence, and the colour is that of its mirror reflection in daylight. They and ε are means over polarisations. The film is free-standing and has that mean ε, and the sunlight is AM1.5G. The sphere is far smaller than the wavelength, and a value for a range is a mean over photon energy. The dip is the lowest clear local minimum from 390 to 750 nm, and its place is only rough.", "The lowest plasmon is taken as the first energy at which ε₁ rises through zero with an ε₂ under 2, or under 5 if that zero is sharp. The strongest peak of energy loss can lie far higher. Over 8 eV ε₁ often grazes zero, so the plasmon can be many eV wide, and another zero could have counted. Its energy hasn't been tested against measurement."], "structure": {"cell": {"a": 4.3, "c": 52.716}, "sites": [["Zr", "3a", 0, 0, 0], ["Zr", "3a", 0, 0, 0.1993], ["Zr", "3a", 0, 0, 0.4002], ["Zr", "3a", 0, 0, 0.5995], ["Nb", "3a", 0, 0, 0.7993], ["Ni", "3a", 0, 0, 0.1485], ["Ni", "3a", 0, 0, 0.3503], ["Ni", "3a", 0, 0, 0.5489], ["Ni", "3a", 0, 0, 0.7512], ["Ni", "3a", 0, 0, 0.9497], ["Sn", "3a", 0, 0, 0.1003], ["Sn", "3a", 0, 0, 0.2999], ["Sn", "3a", 0, 0, 0.4985], ["Sn", "3a", 0, 0, 0.7004], ["Sn", "3a", 0, 0, 0.8994]], "relaxed_in": "r²SCAN", "starting_structure": "a guess, made by putting other elements into another crystal's structure, and relaxing or resizing it with learned potentials"}, "values": {"unscreened_plasma_energy_of_free_electrons_eV": 1.67, "least_unscreened_plasma_energy_over_polarisations_eV": 0.98, "polarisation_of_plasmon_and_onset": "across c", "lowest_plasmon_eV": 15.54, "interband_onset_eV": null, "reflectance_percent": {"450 nm": 49, "550 nm": 51, "633 nm": 52, "650 nm": 52}, "permittivity_at_633_nm": {"ε1": 21, "ε2": 23}, "dip_in_reflectance": {"wavelength_nm": 480, "reflectance_percent": 48}, "interband_ε2": {"0.5 eV": 8.1, "0.75 eV": 3.3, "1 eV": 0.66, "1.25 eV": 1.3, "1.5 eV": 7.5, "2 eV": 23, "3 eV": 23, "5 eV": 11}, "colour_CIELAB": {"L*": 76, "a*": 1, "b*": 1, "C*": 1}, "sunlight_absorbed_by_an_opaque_piece_percent": 54, "daylight_through_a_10_nm_film_percent": 18, "width_of_hyperbolic_range_eV": 0.0, "absorption_of_a_small_sphere_in_water_um2_per_um3": {"400 to 700 nm": 7.5, "700 to 1350 nm": 0.86}, "mean_interband_ε2_from_800_to_2500_nm": 3.0}, "ground_state": {"method": "r²SCAN", "program": "dft", "energy_above_hull_meV_per_atom": 13, "magnetic_order": "none"}, "notes_on_the_results": {"notes": ["The free electrons' plasma energy is 1.67 eV (1.9 across c and 1.0 along c). The plasmon is given for light polarised across c, where the crystal conducts best. That polarisation's ε₁ first rises through zero at 0.48 eV, but with an ε₂ of 9.2 that is too damped to count as a plasmon. The lowest zero that is sharp, or has little loss, is the plasmon at 15.54 eV.", "Up to 8 eV, the mean ε₂ of the transitions between bands has local peaks of 22 at 2.0 eV and 24 at 3.0 eV. For light polarised across c, the ε₂ of the transitions between bands is already over 1 at 0.3 eV, the lowest energy that is looked at, so no onset is given. But it falls under 1 higher up. Counting only energies below 5 eV, it stays there longest from 0.92 eV, and that stretch ends at 1.20 eV. A clear window, in which it stays under 1 just above the plasmon, is looked for only where the plasmon lies under 5 eV.", "Between 0.5 and 5 eV, a small sphere of it in water absorbs with its most prominent peak at 0.56 eV, where its cross-section for each volume is 5.1 μm² per μm³ and ε is −2.1 + 6.2i for the polarisation that absorbs most. By 5 eV that cross-section has risen further, to 48. The sphere's plasmon needs ε₁ near −3.5 and a small ε₂.", "From 3.70 eV to 3.87 eV, ε₁ is negative for one polarisation and positive for another, and that is the widest of several such stretches. But to count as hyperbolic it has to be larger in size than ε₂ in both, and no such range is 0.05 eV wide. Within that stretch it comes nearest at 3.82 eV, where ε is 0.24 + 16i across c and −0.24 + 16i along c.", "The remaining notes are on the crystal's structure and ground state.", "The ground state's Fermi level lies about 0.4 eV above a gap of about 0.5 eV, with 1 electron between them for every 15 atoms."]}, "run_times": {"this_property": ["r²SCAN single point with independent-particle optics (15 atoms, 200 k-points, 244 bands, k·p interpolation between the k-points): 3.1 min on 4 vCPUs (AMD EPYC)."]}}